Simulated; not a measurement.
{"formula": "KUTaO6", "space_group": "Imma", "property": "refractive index and optical absorption", "method": {"name": "r²SCAN by independent particles, moved to HSE06's gap, without excitons, local fields, phonons or spin–orbit coupling", "program": "dft", "known_error": "In our tests on 54 crystals with direct gaps over 1.2 eV, it missed the refractive index measured below the gap by 3% on average, while Abbe numbers were about a quarter too high, and absorption near the edge was often only half the measured."}, "notes": ["With an empty 5f shell, the real absorption can begin far under HSE06's gap. UO₃'s begins about 1 eV under it (Wei et al., Chem. Sci. 16, 6744, 2025), and uranyl salts absorb from 2.5 eV (Skrodzki et al., Sci. Rep. 8, 11629, 2018), though our HSE06 gives UO₂F₂ a gap of 5.0 eV. If p, d or f levels of uranium form a band edge, spin–orbit coupling mixes them, which can brighten a weak or forbidden transition, though not one that parity forbids. r²SCAN misplaces the f levels of uranium, so the transitions from or to them are unreliable.", "The onsets share the error of HSE06's gap. In our three tests on gaps that end in an empty f level, HSE06 without spin–orbit coupling lay 0 to 1.1 eV above the measured optical gap.", "Coordinates of k are in the reciprocal axes of the conventional cell.", "The remaining notes are on the crystal's structure and ground state.", "Where empty 5f levels set the gap, that in r²SCAN can be far narrower than a hybrid functional's, and we haven't tested it against measurement.", "With spin–orbit coupling a gap in r²SCAN is usually too narrow, so it needn't be nearer the real one than the gap without."], "caution": "Some of these results are doubtful; see the notes after them.", "values": {"refractive_index_at_long_wavelengths": 1.96, "electronic_permittivity": 3.84, "refractive_index_at_589_nm": 2.02, "refractive_index_at_589_nm_by_polarisation": {"along a": 2.03, "along b": 2.03, "along c": 2.0}, "birefringence_at_long_wavelengths": 0.023, "birefringence_at_589_nm": 0.026, "abbe_number": 22, "onset_of_direct_absorption_at_1_per_μm_eV": 4.18, "onset_above_band_gap_eV": 0.58, "onset_of_direct_absorption_at_10_per_μm_eV": 4.38, "direct_absorption_at_589_nm_per_μm": 0, "efficiency_of_an_ideal_solar_cell_0.5_μm_thick_by_direct_absorption_percent": 0.0}, "structure": {"cell": {"a": 7.431, "b": 7.861, "c": 10.717}, "sites": [["K", "4e", 0, 0.25, 0.5682], ["U", "4a", 0, 0, 0], ["Ta", "4c", 0.25, 0.25, 0.25], ["O", "4e", 0, 0.25, 0.3053], ["O", "4e", 0, 0.25, 0.9283], ["O", "16j", 0.1987, 0.0707, 0.1235]], "relaxed_in": "r²SCAN", "starting_structure": "a calculated one from the Alexandria database"}, "ground_state": {"method": "r²SCAN", "program": "dft", "energy_above_hull_meV_per_atom": 55, "magnetic_order": "none"}, "notes_on_the_results": {"notes": ["Every transition is moved up by 1.56 eV, which makes the least direct gap 3.62 eV, as in HSE06. The band gap in HSE06 is 3.60 eV, and without phonons nothing is absorbed between the two.", "The transition across r²SCAN's least direct gap, at the zone-boundary point k = (0, 0, 1), is forbidden or nearly so: its Kane energy 2|p|²/m is under 0.01 eV. The first transition at that point whose mean Kane energy is 1 eV or more lies 1.93 eV higher.", "Direct absorption that is under 1 per μm, but can still matter in a thick piece, begins at the least direct gap of 3.62 eV.", "The polarisations' onsets lie close together: their spread, from where one reaches 1 per μm to where all do, is 0.07 eV.", "Up to 11 eV, the mean ε₂, smoothed by 0.1 eV, has peaks of 3.4 at 5.0 eV, 3.8 at 6.0 eV and 5.0 at 7.9 eV.", "Spin–orbit coupling, which is left out, narrows the least direct gap by 0.42 eV, and may move the onsets by as much. A solar cell's efficiency could be far from this one."]}, "run_times": {"this_property": ["HSE06 single point with band energies (18 atoms, 3×3×3 k-mesh, bands at 6 k-points): 2.3 min on 16 vCPUs (Intel Xeon).", "r²SCAN single point with independent-particle optics (18 atoms, 72 k-points, 36-point k-mesh for the optics, 169 bands, k·p interpolation between the k-points): 1.8 min on 4 vCPUs (Intel Xeon).", "r²SCAN single point with independent-particle optics (18 atoms, 72 k-points, 1 k-point for the optics, 62 empty bands): 35 s on 4 vCPUs (Intel Xeon).", "Together these used 46 vCPU-minutes."]}}